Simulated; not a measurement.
{"formula": "TiCoRhCu", "space_group": "Pmmm", "property": "magnetocrystalline anisotropy and orbital moments", "method": {"name": "r²SCAN with spin–orbit coupling, in the projected form, by second variation, summed by tetrahedra", "program": "dft", "known_error": "On 20 ferromagnetic metals in our tests, given their measured structures and orders, it had the measured easy direction for 16 and the anisotropy constant within a factor of two for 10, but another order can reverse its sign. r²SCAN has no unique form for spins that can tilt. On 60 random magnets with small cells, in the DFT code but with smearing, older PAW data and coarser k-meshes, the spin–orbit part in its multicollinear form, which we trust less, differed from the projected form's by a median of 21%, and had the other sign for 6. In the projected form, second variation came within 10% of self-consistent runs for 56 of the 58 of those that had both."}, "notes": ["The anisotropy is for 0 K, and includes the dipolar energy. We haven't tested the orbital moments against measurements.", "The remaining notes are on the crystal's structure and ground state.", "r²SCAN puts the magnetic metals Cr, Fe and Co too low in energy beside many of their compounds, so one that has been made can seem unstable, most of all where that element is among its competing phases.", "r²SCAN can give a metal moments that are too large, or that the real one lacks, and can choose the wrong order."], "caution": "Some of these results are doubtful; see the notes after them.", "values": {"anisotropy_constant_MJ_per_m3": 0.12, "anisotropy_energy_meV_per_magnetic_atom": 0.038, "easy_axis": "b", "hard_axis": "a", "direction_is_clear_of_the_k_point_error": true, "spin_magnetisation_T": 0.2, "orbital_moments_μB": {"spins along b": {"Ti": -0.012, "Co": 0.064, "Rh": 0.016}, "spins along c": {"Ti": -0.005, "Co": 0.069, "Rh": 0.017}}}, "structure": {"cell": {"a": 3.51, "b": 3.775, "c": 3.833}, "sites": [["Ti", "1a", 0, 0, 0], ["Co", "1d", 0.5, 0, 0.5], ["Rh", "1f", 0.5, 0.5, 0], ["Cu", "1g", 0, 0.5, 0.5]], "relaxed_in": "r²SCAN", "starting_structure": "a calculated one from the Alexandria database"}, "ground_state": {"method": "r²SCAN", "program": "dft", "energy_above_hull_meV_per_atom": 63, "magnetic_order": "ferromagnetic"}, "notes_on_the_results": {"notes": ["Spin–orbit coupling is added to the collinear state by second variation. In r²SCAN the spin moments within atomic spheres are Ti −0.42, Co 1.40, Rh 0.16 μB. The magnetic atoms are taken to be those of Co.", "The easiest direction is b. Spins along c cost 0.0382 meV per magnetic atom more, and along a, the hardest, 0.1451. The barrier between the first two is K = 0.120 MJ/m³, to within about 0.031 from the k-points and how they are summed.", "In meV per magnetic atom, the energy along c less that along b is made of +0.0270 from spin–orbit coupling in second variation with smearing, +0.0007 from removing the smearing and +0.0104 from the dipolar fields between the atoms (without a sample's shape). Half the change in each element's spin–orbit energy is Ti −0.0239, Co −0.0828, Rh +0.1159, Cu +0.0125. That splits what two elements cause together equally between them, and would add up to the first part if second order were exact.", "Orbital moments are means over a site's atoms, projected on orthogonalised (Löwdin) atomic orbitals, in second variation, and positive where parallel to the atom's spin.", "The anisotropy field 2|K|/M would be 1.54 T and the hardness 1.98, but no field, magnetic hardness or energy product is given as a value where μ₀M is under 0.2 T.", "The elements' parts nearly cancel, so second variation may be far off a self-consistent result.", "The dipolar part is summed over the spin density of the run without spin–orbit coupling. It leaves out each atom's field on itself, taking an atom to be all the points that lie nearest to it. With touching spheres as the atoms, it would be +0.0109 meV per magnetic atom, in place of +0.0104.", "In its projected form, r²SCAN sees the spin density only along the direction that is being tested, so a tilt of the spins away from that direction has no exchange field.", "The finest k-mesh has 5,488 points. The directions' energies are summed on it by tetrahedra, which have no smearing but converge more slowly with the k-mesh. The density, the spin and orbital moments and the elements' shares have a Gaussian smearing of 0.1 eV. The PAW data and the cutoff, of 561 eV, are the defaults of the DFT code."]}, "run_times": {"this_property": ["r²SCAN single point (4 atoms, 686 k-points, spin-polarised): 35 s on 4 vCPUs (Intel Xeon).", "NumPy and SciPy, dipolar sum over the spin density: 3 s on 4 vCPUs (Intel Xeon).", "r²SCAN single point with force-theorem magnetic anisotropy, continued from the converged state (4 atoms, 686 k-points, 5,488-point k-mesh for the non-self-consistent bands, spin-polarised): 4.6 min on 4 vCPUs (Intel Xeon).", "Together these used 21 vCPU-minutes."]}}